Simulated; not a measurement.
{"series": "Mo in place of Ni at the grain boundaries of NiSi (MnP type)", "what_changes": "the boundary", "about": "These values are gathered from the members' own records, and the series may have further members that aren't given here. A pair of members is compared in the methods that have both. The methods disagree on it if two put it in opposite orders, each by more than any stated margin, and it's otherwise too close to tell if one is within that margin. Signs are counted likewise. A percentage is null where the mean size is within the margin. Agreement between methods doesn't show that they're right.", "quantities": [{"quantity": "segregation energy, in eV: the guest's lowest form at the boundary less its lowest in the bulk, so negative where it's bound", "methods_and_checks": ["r²SCAN relaxations, from a learned potential's search, with the other methods as single points on those structures, scaled to their own lattices. They're at 0 K, with one guest in a small periodic cell. A guest is kept to its named sort of site, in the bulk too, though it may prefer another. In our tests on 6 cases in conducting compounds, twice the area moved the lowest segregation energy by 0.03 eV on average (3% of the mean size, and at most 0.05 eV), and the change in the work of separation by 0.02 eV on average (2% of the mean size, and at most 0.03 eV). Harder searches on other potentials found a form over 0.05 eV lower, in the bulk or at the boundary, in 1 of 20 random cases, and on the faces in 1 of 20. The wider cells were of NiAl, RuAl and TiN, the searches were in those, ZrN and TaN, and neither had a silicide or an antisite. Too few measurements could be compared to pass or fail our segregation energies in conducting compounds. Against the only one, a loosely measured free energy in NiAl, r²SCAN bound the guest too strongly, by 438% of the measured size."], "members": [{"member": "(011) twin boundary", "r²SCAN": -0.17, "PBEsol": -0.16, "RPBE": -0.16}, {"member": "(101) twin boundary", "note": "In PBEsol and RPBE, at the boundary, there's no value. Another form or spin state lies over 0.05 eV below r²SCAN's lowest there, in those methods.", "r²SCAN": -0.23}, {"member": "(110) twin boundary", "r²SCAN": -0.42, "PBEsol": -0.41, "RPBE": -0.4}], "agreement": {"margin": 0.05, "all methods": {"on_each_member's_sign": {"agree": 2, "disagree": 0}, "on_each_pair's_order": {"agree": 1, "disagree": 0}}, "PBEsol against r²SCAN": {"on_each_member's_sign": {"agree": 2, "disagree": 0}, "on_each_pair's_order": {"agree": 1, "disagree": 0}, "mean_difference": 0.01, "mean_absolute_difference_as_percent_of_the_mean_size": 3.4, "mean_absolute_difference_in_changes_between_members_as_percent_of_their_mean_size": 0.0}, "RPBE against r²SCAN": {"on_each_member's_sign": {"agree": 2, "disagree": 0}, "on_each_pair's_order": {"agree": 1, "disagree": 0}, "mean_difference": 0.015, "mean_absolute_difference_as_percent_of_the_mean_size": 5.1, "mean_absolute_difference_in_changes_between_members_as_percent_of_their_mean_size": 4.0}}}, {"quantity": "change in the ideal work of separation, in eV for each guest, when the boundary is parted into two free faces, with the guest in its lowest form on or just under either face", "methods_and_checks": ["r²SCAN relaxations, from a learned potential's search, with the other methods as single points on those structures, scaled to their own lattices. They're at 0 K, with one guest in a small periodic cell. A guest is kept to its named sort of site, in the bulk too, though it may prefer another. In our tests on 6 cases in conducting compounds, twice the area moved the lowest segregation energy by 0.03 eV on average (3% of the mean size, and at most 0.05 eV), and the change in the work of separation by 0.02 eV on average (2% of the mean size, and at most 0.03 eV). Harder searches on other potentials found a form over 0.05 eV lower, in the bulk or at the boundary, in 1 of 20 random cases, and on the faces in 1 of 20. The wider cells were of NiAl, RuAl and TiN, the searches were in those, ZrN and TaN, and neither had a silicide or an antisite. Too few measurements could be compared to pass or fail our changes to cohesion in conducting compounds. r²SCAN had the right sign for 0 of 2 guests that mechanical tests find to strengthen NiAl's boundaries, or for 2 of 2 with the guest left where the cut finds it. No other compound was checked."], "members": [{"member": "(011) twin boundary", "r²SCAN": -0.21, "PBEsol": -0.17, "RPBE": -0.03}, {"member": "(101) twin boundary", "note": "In PBEsol and RPBE, at the boundary, there's no value. Another form or spin state lies over 0.05 eV below r²SCAN's lowest there, in those methods. So its faces are metastable, and the value of a guest that disturbs them is unsure by up to about 1.3 eV.", "r²SCAN": -1.26}, {"member": "(110) twin boundary", "note": "So its faces are metastable, and the value of a guest that disturbs them is unsure by up to about 0.3 eV.", "r²SCAN": 0.04, "PBEsol": 0.03, "RPBE": 0.17}], "agreement": {"margin": 0.05, "all methods": {"on_each_member's_sign": {"agree": 0, "disagree": 0, "too_close_to_tell": 2}, "on_each_pair's_order": {"agree": 1, "disagree": 0}}, "PBEsol against r²SCAN": {"on_each_member's_sign": {"agree": 1, "disagree": 0, "too_close_to_tell": 1}, "on_each_pair's_order": {"agree": 1, "disagree": 0}, "mean_difference": 0.015, "mean_absolute_difference_as_percent_of_the_mean_size": 20.0, "mean_absolute_difference_in_changes_between_members_as_percent_of_their_mean_size": 20.0}, "RPBE against r²SCAN": {"on_each_member's_sign": {"agree": 0, "disagree": 0, "too_close_to_tell": 2}, "on_each_pair's_order": {"agree": 1, "disagree": 0}, "mean_difference": 0.155, "mean_absolute_difference_as_percent_of_the_mean_size": 124.0, "mean_absolute_difference_in_changes_between_members_as_percent_of_their_mean_size": 20.0}}}]}